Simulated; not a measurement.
{"formula": "Fe3Al2Si3O12", "space_group": "Ia-3d", "property": "the elastic constants, and the bulk, shear and Young's moduli", "method": {"name": "small strains, starting from the crystal as relaxed in vdW-DF3-opt2", "program": "VASP 6.6.1", "run_in": "vdW-DF3-opt2", "as_run": ["VASP strained the relaxed crystal, in vdW-DF3-opt2."], "in_general": "The cell is strained slightly along each independent direction, its atoms are relaxed, and the elastic constants are read from the stresses, in the ground state's own method and magnetic order. The moduli are Hill's means for a dense polycrystal at 0 K. They say how a perfect crystal gives at first, and nothing of when it yields or breaks. Our DFT code, VASP or ABINIT gives the forces and stresses, and our own scripts fit the constants to them. Outside our DFT code they also relax the atoms, and they correct VASP's stress for its cutoff.", "caveats": ["The ground state's runs didn't search the filling of the open d or f shell, so a state of lower energy, perhaps with a gap, may have been missed."]}, "notes": ["VASP strained the relaxed crystal, in vdW-DF3-opt2."], "values": {"bulk_modulus_in_GPa": null, "shear_modulus_in_GPa": null, "Young's_modulus_in_GPa": null}, "structure": {"cell": {"a": 11.536}, "sites": [["Fe", "24c", 0.125, 0, 0.25], ["Al", "16a", 0, 0, 0], ["Si", "24d", 0.375, 0, 0.25], ["O", "96h", 0.0339, 0.0508, 0.6525]], "relaxed_in": "vdW-DF3-opt2", "starting_structure": "a measured one from the Crystallography Open Database"}, "notes_on_the_results": {"notes": ["Stiffness: no result. A strained cell's calculation didn't finish."]}, "run_times": {"this_calculation": ["The learned potential PET-OMat, finite-difference Hessian to precondition DFT's relaxation (80 atoms): 19 s on 4 vCPUs (Intel Xeon).", "VASP, vdW-DF3-opt2 relaxation in a fixed cell for the elastic constants, unfinished (80 atoms, 6×6×6 k-mesh, spin-polarised): 5.0 h on 32 vCPUs (Intel Xeon).", "Together these used 160 vCPU-hours."]}}